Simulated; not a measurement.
{"formula": "C26H28O4", "space_group": "P-1", "property": "Bader charges", "method": {"name": "r²SCAN+rVV10, with Bader's analysis of the density", "program": "our DFT code", "known_error": "In our tests on over 100 crystals, our DFT code's and VASP's mean charges of an element differed by 0.01 e in the median, and by about 0.3 e at most, in perchlorates, where our DFT code's match a calculation with all the electrons."}, "notes": ["Sites are numbered by element in the order of the structure's list, and are given only where an element's atoms differ by 0.05 e or more.", "A Bader charge is not an oxidation state: in a salt it's usually smaller, and in an alloy it also counts how the atoms share the space.", "Our own script averages the atoms' charges, and gives any maximum of the density on a bond between two like atoms of a non-metal or metalloid to those atoms.", "The remaining notes are on the crystal's structure and ground state.", "In a crystal of molecules, the gap in r²SCAN+rVV10 was typically 35 to 45% narrower than by G₀W₀ in our tests."], "values": {"mean_charges_e": {"C": 0.12, "H": 0.05, "O": -1.1}, "charges_of_unlike_sites_e": {"C1": -0.04, "C2": -0.03, "C3": -0.03, "C4": -0.05, "C5": -0.08, "C6": -0.04, "C7": 0.0, "C8": -0.04, "C9": 1.02, "C10": 0.47, "C11": 0.47, "C12": -0.05, "C13": -0.04, "H1": 0.04, "H2": 0.02, "H3": 0.05, "H4": 0.03, "H5": 0.02, "H6": 0.04, "H7": 0.02, "H8": 0.03, "H9": 0.12, "H10": 0.07, "H11": 0.07, "H12": 0.04, "H13": 0.05, "H14": 0.04}, "mean_basin_volumes_Å3": {"C": 10.0, "H": 6.8, "O": 13.4}}, "structure": {"cell": {"a": 6.306, "b": 7.424, "c": 11.3, "alpha": 97.14, "beta": 97.16, "gamma": 99.9}, "sites": [["C", "2i", -0.0047, 0.1245, 0.3807], ["C", "2i", 0.0081, 0.6526, 0.096], ["C", "2i", 0.003, 0.2574, 0.4793], ["C", "2i", 0.011, 0.8029, 0.1913], ["C", "2i", 0.1841, 0.4524, 0.9568], ["C", "2i", 0.188, 0.9183, 0.2553], ["C", "2i", 0.1851, 0.0636, 0.3536], ["C", "2i", 0.1993, 0.3328, 0.5542], ["C", "2i", 0.2182, 0.6116, 0.0565], ["C", "2i", 0.2452, 0.8444, 0.9266], ["C", "2i", 0.2936, 0.4217, 0.2083], ["C", "2i", 0.3816, 0.1442, 0.4282], ["C", "2i", 0.3889, 0.2754, 0.5282], ["H", "2i", 0.1448, 0.6973, 0.5005], ["H", "2i", 0.099, 0.894, 0.949], ["H", "2i", 0.1499, 0.1827, 0.7882], ["H", "2i", 0.1592, 0.9344, 0.6756], ["H", "2i", 0.1537, 0.4362, 0.2548], ["H", "2i", 0.2028, 0.4348, 0.6324], ["H", "2i", 0.2008, 0.7427, 0.8444], ["H", "2i", 0.2518, 0.296, 0.1416], ["H", "2i", 0.3341, 0.4231, 0.9275], ["H", "2i", 0.3479, 0.8992, 0.2365], ["H", "2i", 0.3642, 0.9612, 0.9117], ["H", "2i", 0.4297, 0.4089, 0.274], ["H", "2i", 0.4577, 0.6681, 0.4137], ["H", "2i", 0.4708, 0.9019, 0.5916], ["O", "2i", 0.3467, 0.7694, 0.0234], ["O", "2i", 0.3646, 0.5807, 0.1555]], "relaxed_in": "r²SCAN+rVV10", "starting_structure": "a measured one from the Crystallography Open Database"}, "ground_state": {"method": "r²SCAN+rVV10", "program": "our DFT code", "energy_above_hull_meV_per_atom": 219, "magnetic_order": "none"}, "notes_on_the_results": {"notes": ["The remaining notes are on the crystal's structure and ground state.", "Its volume ends 7% smaller than in the measured structure from which it began. The calculation leaves out thermal and zero-point expansion."]}, "run_times": {"this_property": ["Our DFT code, r²SCAN+rVV10 single point with Bader charges (58 atoms, 90 k-points): 19 s on 16 vCPUs (AMD EPYC)."]}}